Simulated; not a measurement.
{"formula": "ZnBe3Te4", "space_group": "P-43m", "property": "large polarons", "method": {"name": "r²SCAN, by Fröhlich's model and Feynman's solution of it, from the band masses, the Born charges and the vibrations at Γ", "program": "dft", "known_error": "In our tests on six simple semiconductors and halides, the electrons' coupling lay within 20% of the value that follows from measurements in five (listed by Devreese, arXiv:cond-mat/0004497) and was half of it in CuCl (whose measured phonon we took from memory), and holes, edges of d or f bands and compounds of Pb, Bi or Po weren't tested."}, "notes": ["Spin–orbit coupling is left out. Where an edge is made of the levels of Te, other than s levels, it can change that carrier's mass severalfold, and the other values change with the mass.", "Masses are in electron masses, at the polar phonons' energy from each band edge, and α is the Fröhlich coupling. The model leaves out short-range forces, which can trap a carrier whatever its α.", "The remaining notes are on the crystal's structure and ground state.", "The gap in r²SCAN is typically 20 to 30% too narrow, by our tests.", "With spin–orbit coupling a gap in r²SCAN is usually too narrow, so it needn't be nearer the real one than the gap without."], "values": {"electron_frohlich_coupling": 0.278, "electron_polaron_binding_meV": 12, "electron_polaron_mass_m_e": 0.33, "hole_frohlich_coupling": 0.357, "hole_polaron_binding_meV": 16, "hole_polaron_mass_m_e": 0.53, "mean_longitudinal_polar_phonon_meV": 44}, "structure": {"cell": {"a": 5.777}, "sites": [["Zn", "1a", 0, 0, 0], ["Be", "3c", 0, 0.5, 0.5], ["Te", "4e", 0.2595, 0.2595, 0.2595]], "relaxed_in": "r²SCAN", "starting_structure": "a calculated one, made by putting other elements into a structure from the Materials Project or the Crystallography Open Database and relaxing it with the learned potential PET-OMat"}, "ground_state": {"method": "r²SCAN", "program": "dft", "energy_above_hull_meV_per_atom": 17, "magnetic_order": "none"}, "notes_on_the_results": {"notes": ["ε∞ is 7.11 and ε₀ is 8.84, and 1/ε∞ − 1/ε₀, as a mean over directions, is 0.0274. The longitudinal polar modes that screen most lie between 25 and 62 meV.", "Electrons, at Γ: the conductivity mass is 0.31, and α uses ⟨√m⟩² = 0.31. Summed over the polar modes, α is 0.28, and with a mean phonon of 44 meV the length √(ħ/2mω) is 16.6 Å. The polaron is bound by 12.3 meV, and its mass is 0.33.", "Holes, at Γ: the conductivity mass is 0.50, and α uses ⟨√m⟩² = 0.52, over 3 bands. Summed over the polar modes, α is 0.36, and with a mean phonon of 44 meV the length √(ħ/2mω) is 12.9 Å. The polaron is bound by 15.8 meV, and its mass is 0.53. With the band's anisotropy, the coupling is taken to add to the polaron's mass as α = 0.39 would in a round band. By direction and band, the masses run from about 0.12 to 2.3 or more, so one mass stands for them only roughly."]}, "run_times": {"this_property": ["r²SCAN DFPT Γ-point phonons, permittivity and Born charges with their ground state (8 atoms, 5×5×5 k-mesh, further k-points of its own for the field's response): 18 s on 16 vCPUs (AMD EPYC).", "r²SCAN single point with band energies (8 atoms, 54 k-points, bands at 49 k-points): 16 s on 4 vCPUs (AMD EPYC).", "Together these used 5.9 vCPU-minutes."]}}